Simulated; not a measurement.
{"formula": "MgHgO2", "space_group": "R-3m", "property": "point defect", "of": {"defect": "Fe on Mg's site"}, "method": {"name": "r²SCAN supercell at one k-point, searched from several starting structures in PBEsol, relaxed in VASP, given its energies by single points in our DFT code, corrected for its size, and set against HSE06's band edges", "program": "VASP 6.6.1 for the supercells' structures, with our DFT code for their energies, our DFT code for the band edges and the permittivity, and pydefect 0.10.1 for the correction", "known_error": "Twenty-nine levels of Ti to Cu, nearly all in tetrahedral semiconductors, were 0.2 eV from measured ones on average, but both in gaps of over 3.5 eV were 0.8 too high; formation energies were 0.5 eV off for Schottky and Frenkel pairs, nearly all in halides, and a like calculation of neutral oxygen vacancies was 0.8 eV off. All those tests but the oxygen vacancies' had VASP's energies for the supercells, and not our DFT code's. The cells weren't relaxed again in our DFT code, which would usually change the energies only slightly. A capture's relaxation and emission peak are more sensitive to that."}, "notes": ["Charges from +4 to −4 were calculated, in a supercell of 64 atoms whose images lie 9.5 Å apart. There, at one mean-value k-point, away from Γ, VASP relaxed 43 defect structures with PBEsol, and then, with r²SCAN, the best at each charge that the defect held. A relaxation stops, often at its first step in the second functional, once it is predicted to gain under 4 meV more in the first or 8 meV in the second, and that gain is counted. One that runs out of steps may have up to 50 meV left. The size correction (after Kumagai and Oba) uses a static permittivity of 7.3 to 9.9 by axis.", "The remaining notes are on the crystal's structure and ground state.", "The gap in r²SCAN is typically 20 to 30% too narrow, by our tests.", "With spin–orbit coupling a gap in r²SCAN is usually too narrow, so it needn't be nearer the real one than the gap without."], "caution": "Some of these results are doubtful; see the notes after them.", "values": {"host_band_gap_eV": 3.21, "stable_charges": [2, 1, 0], "transition_levels": [{"charges": "+2/+1", "above_valence_band_eV": 0.6, "below_conduction_band_eV": 2.61}, {"charges": "+1/0", "above_valence_band_eV": 2.76, "below_conduction_band_eV": 0.45}], "formation_energy_with_fermi_level_at_valence_band_top_eV": {"+3": -2.16, "+2": -2.17, "+1": -1.56, "0": 1.2, "-1": 4.84}, "formation_energy_with_fermi_level_in_mid_gap_eV": 0.04, "growth_for_these_energies": {"chemical_potentials_from_elements_at_0_K_eV": {"Fe": -3.08, "Mg": -5.13}, "in_equilibrium_with": ["elemental Hg", "solid MgO from the Materials Project", "solid MgFe₂O₄ from the Materials Project"]}, "unpaired_electrons": {"+2": null, "+1": 5, "0": 4}, "capture_of_a_carrier": {"charge_before": 0, "captures": "hole", "zero_phonon_line_eV": 2.76, "relaxation_energy_eV": 0.2, "mean_phonon_energy_meV": null, "huang_rhys_factor": null, "classical_barrier_to_nonradiative_capture_eV": null, "emission_peak_if_radiative_eV": 2.56, "emission_width_at_300_K_eV": 0.24}}, "structure": {"cell": {"a": 3.199, "c": 18.042}, "sites": [["Mg", "3a", 0, 0, 0], ["Hg", "3b", 0, 0, 0.5], ["O", "6c", 0, 0, 0.3905]], "relaxed_in": "r²SCAN", "starting_structure": "a calculated one, made by putting other elements into a structure from the Materials Project or the Crystallography Open Database and relaxing it with the learned potential PET-OMat"}, "ground_state": {"method": "r²SCAN", "program": "our DFT code", "energy_above_hull_meV_per_atom": 0, "magnetic_order": "none"}, "notes_on_the_results": {"notes": ["Aligned by the mean electrostatic potential, HSE06's valence-band top lies 0.79 eV below r²SCAN's, and its conduction-band bottom 0.02 eV above r²SCAN's, whose gap is 2.40 eV with the supercell's settings. These values leave out spin–orbit coupling, which narrows the ground state's gap by 0.13 eV. Unless it is said below, a deep level stays put while those edges move, so its depth changes by that edge's shift.", "The formation energies and levels are from single points in our DFT code with r²SCAN, at the same k-point, on the structures that VASP relaxed: the perfect cell's and the defect's at charges of +4, +3, +2, +1, 0 and −1. The elements' energies are our DFT code's too, as the chemical potentials are. The structures, the spins, the orbitals that decide which states count and the relaxation that follows a capture are VASP's. So are r²SCAN's own gap and band edges above. Any other structure's energy is VASP's, plus the two codes' difference at the nearest of those charges.", "No negative state was found to be stable in the gap (though the crossing (0/−1) lies only 0.43 eV inside the conduction band).", "At a charge of 0, with four unpaired electrons and 88% of the atoms' spin on one Fe, it has 6 O at 2.06 Å, where Mg had 6 O at 2.12 Å. At a charge of +1, with five unpaired electrons and 85% of the atoms' spin on one Fe, it has 6 O at 2.04 Å, where Mg had 6 O at 2.12 Å. At a charge of +2, with two unpaired electrons and 96% of the atoms' spin on one Fe, it has 6 O at 1.91 Å, where Mg had 6 O at 2.12 Å.", "By these energies the crystal can't form from O₂ at 1000 K and 1 bar (−1.10 eV for O), so the growth that needs the least of that gas is taken, whether or not it is the best.", "At a charge of 0 the defect can capture a hole from the valence-band top, which frees 2.76 eV. The atoms then move, by 0.5 amu^½ Å in mass-weighted distance, and give 0.20 eV to phonons, so the emission peaks at 2.56 eV. Of that relaxation, 0.15 eV is the correction for the cell's size, mostly for the ions' polarisation beyond it. The motion and its forces are only those within the cell. They relax too little within the cell for the phonons' energy to be told from noise, but by a classical estimate the band is 0.24 eV wide at half its height at 300 K. As it came, that energy is 72 meV, for a Huang–Rhys factor of 2.8, which is only for information. The two states' parabolas cross 8.1 eV up, which is the classical barrier to capture without light. Any error in HSE06's gap passes into these energies. This isn't the light of a transition within Fe's own d or f shells, which wasn't calculated. With so little relaxation the barrier can't be told from noise either. In our tests in GaN, this method's emission peaks were 0.15 to 0.9 eV too low.", "Where Fe has a partly filled d or f shell, its levels are less sure, since r²SCAN misplaces such a shell. The spin isn't settled, since with four unpaired electrons the charge of +2 lies only about 0.09 eV higher than with two.", "These numbers aren't settled, and are only for information. With the Fermi level at the valence-band top, the formation energy came out at 1.36 eV at a charge of +4.", "With the Fermi level less than 1.56 eV above the valence-band top its energy is below zero, so it would form until it had pushed the Fermi level back.", "At a charge of +3 and −1, where it isn't stable, the last carriers may be the band's own, which only so small a cell holds near the defect. The size correction reaches 1.9 eV, so the energy at a charge of +3 is less sure. The level (+2/+1) lies inside r²SCAN's own valence band, and would leave the gap if it moved with that edge to HSE06's. An electron that might trap itself beside it wasn't sought. Only the nearest neighbours are listed, so longer bonds may be left out. HSE06 often makes so wide a gap too narrow, by a few tenths of an eV or, in the widest, by over 2 eV, so levels may lie further from one edge or both than is given, and one just inside the true gap may be missed. The edges' error also passes into the formation energies of charged states, and of those with a shallow or localised carrier."]}, "run_times": {"this_property": ["Our DFT code, r²SCAN single point, 8 runs: from 3 s (4 atoms, 196 k-points) to 58 s (64 atoms, 1 k-point, spin-polarised, charged cell) on 4 vCPUs, summing to 5.9 min.", "Our DFT code, HSE06 single point with band energies (4 atoms, 196 k-points, bands at 3 k-points): 15 s on 16 vCPUs (Intel Xeon).", "Our DFT code, r²SCAN single point with band energies (4 atoms, 432 k-points, bands at 4 k-points): 4 s on 4 vCPUs (Intel Xeon 6975P-C).", "Our DFT code, r²SCAN DFPT Γ-point phonons, permittivity and Born charges with their ground state (4 atoms, 338 k-points, further k-points of its own for the field's response): 25 s on 4 vCPUs (Intel Xeon 6975P-C).", "pydefect, finite-size charge corrections, 53 runs: 2 to 4 s each on 4 vCPUs (AMD EPYC), summing to 2.5 min.", "Its runs, timed or not, include those on the perfect crystal, and any on an element, but not those behind its hull of competing phases."]}}